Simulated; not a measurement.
{"series": "Core levels of the products of the adsorption of HfI4 on the metals, nitrides and oxides that meet in selective deposition", "what_changes": "the surface", "about": "These values are gathered from the members' own records, and the series may have further members that aren't given here. A pair of members is compared in the methods that have both. The methods disagree on it if two put it in opposite orders, each by more than any stated margin, and it's otherwise too close to tell if one is within that margin. Signs are counted likewise. A percentage is null where the mean size is within the margin. Agreement between methods doesn't show that they're right.", "quantities": [{"quantity": "Hf 4f7/2 binding energy from the clean face's vacuum level, in eV", "methods_and_checks": ["Plane-wave PAW DFT in VASP 6.6.1, as the difference of total energies with and without a core hole, corrected on a surface for the hole's periodic images. Each functional takes the same structure, which r²SCAN+rVV10 in our DFT code relaxed, mostly from a learned potential's proposal. Each element's binding energies are tied to one measured line, so the functionals' agreement on their size shows little, and it's their changes between members that test them. The runs have a frozen core, and on our test molecules r²SCAN's 2p shifts of Al, Si, P and S were on average 6 to 7% larger than all-electron PySCF's, by up to 0.6 eV, and some metals' were off by as large a share or more. A small shift whose initial- and final-state parts nearly cancel can be off by a larger one. A member with unlike atoms of an element gives the sort that its note names. Unless the quantity names an element, that atom can be of another element from one member to the next, as the one that binds comes first. Outside metals each face has its own zero, its vacuum level, so a change of binding energy between faces includes that of their potentials, and spectra wouldn't show it as it stands. Members can differ in their site and coverage, and their own records have the known errors."], "members": [{"member": "hydroxylated monoclinic HfO₂(-111), with 2.3 terminal OH and 2.3 bridging OH per nm²", "note": "4f7/2 of Hf in HfI3, bonded to 3 I, and to 3 O of the surface; its sort is unchecked against measurements", "r²SCAN": 21.87, "HSE06": 21.93, "PBEsol": 21.47}, {"member": "amorphous SiO₂ with 4.1 Si–CH₃ per nm²", "note": "4f7/2 of Hf in HfI3, bonded to 3 I, and to O of the surface; its sort is unchecked against measurements", "r²SCAN": 22.12, "HSE06": 22.16, "PBEsol": 21.75}], "agreement": {"margin": 0.1, "all methods": {"on_each_member's_sign": {"agree": 2, "disagree": 0}, "on_each_pair's_order": {"agree": 1, "disagree": 0}}, "HSE06 against r²SCAN": {"on_each_member's_sign": {"agree": 2, "disagree": 0}, "on_each_pair's_order": {"agree": 1, "disagree": 0}, "mean_difference": 0.05, "mean_absolute_difference_as_percent_of_the_mean_size": 0.2, "mean_absolute_difference_in_changes_between_members_as_percent_of_their_mean_size": 8.0}, "PBEsol against r²SCAN": {"on_each_member's_sign": {"agree": 2, "disagree": 0}, "on_each_pair's_order": {"agree": 1, "disagree": 0}, "mean_difference": -0.385, "mean_absolute_difference_as_percent_of_the_mean_size": 1.8, "mean_absolute_difference_in_changes_between_members_as_percent_of_their_mean_size": 12.0}}}, {"quantity": "shift from free HfI4's Hf bonded to 4 I, in eV", "methods_and_checks": ["Plane-wave PAW DFT in VASP 6.6.1, as the difference of total energies with and without a core hole, corrected on a surface for the hole's periodic images. Each functional takes the same structure, which r²SCAN+rVV10 in our DFT code relaxed, mostly from a learned potential's proposal. Each element's binding energies are tied to one measured line, so the functionals' agreement on their size shows little, and it's their changes between members that test them. The runs have a frozen core, and on our test molecules r²SCAN's 2p shifts of Al, Si, P and S were on average 6 to 7% larger than all-electron PySCF's, by up to 0.6 eV, and some metals' were off by as large a share or more. A small shift whose initial- and final-state parts nearly cancel can be off by a larger one. A member with unlike atoms of an element gives the sort that its note names. Unless the quantity names an element, that atom can be of another element from one member to the next, as the one that binds comes first. Outside metals each face has its own zero, its vacuum level, so a change of binding energy between faces includes that of their potentials, and spectra wouldn't show it as it stands. Members can differ in their site and coverage, and their own records have the known errors."], "members": [{"member": "hydroxylated monoclinic HfO₂(-111), with 2.3 terminal OH and 2.3 bridging OH per nm²", "note": "4f7/2 of Hf in HfI3, bonded to 3 I, and to 3 O of the surface; counted from free HfI4's Hf bonded to 4 I; its sort is unchecked against measurements", "r²SCAN": -1.42, "HSE06": -1.41, "PBEsol": -1.48}, {"member": "amorphous SiO₂ with 4.1 Si–CH₃ per nm²", "note": "4f7/2 of Hf in HfI3, bonded to 3 I, and to O of the surface; counted from free HfI4's Hf bonded to 4 I; its sort is unchecked against measurements", "r²SCAN": -1.17, "HSE06": -1.18, "PBEsol": -1.2}], "agreement": {"margin": 0.1, "all methods": {"on_each_member's_sign": {"agree": 2, "disagree": 0}, "on_each_pair's_order": {"agree": 1, "disagree": 0}}, "HSE06 against r²SCAN": {"on_each_member's_sign": {"agree": 2, "disagree": 0}, "on_each_pair's_order": {"agree": 1, "disagree": 0}, "mean_difference": 0.0, "mean_absolute_difference_as_percent_of_the_mean_size": 0.8, "mean_absolute_difference_in_changes_between_members_as_percent_of_their_mean_size": 8.0}, "PBEsol against r²SCAN": {"on_each_member's_sign": {"agree": 2, "disagree": 0}, "on_each_pair's_order": {"agree": 1, "disagree": 0}, "mean_difference": -0.045, "mean_absolute_difference_as_percent_of_the_mean_size": 3.5, "mean_absolute_difference_in_changes_between_members_as_percent_of_their_mean_size": 12.0}}}, {"quantity": "I 3d5/2 binding energy from the clean face's vacuum level, in eV", "methods_and_checks": ["Plane-wave PAW DFT in VASP 6.6.1, as the difference of total energies with and without a core hole, corrected on a surface for the hole's periodic images. Each functional takes the same structure, which r²SCAN+rVV10 in our DFT code relaxed, mostly from a learned potential's proposal. Each element's binding energies are tied to one measured line, so the functionals' agreement on their size shows little, and it's their changes between members that test them. The runs have a frozen core, and on our test molecules r²SCAN's 2p shifts of Al, Si, P and S were on average 6 to 7% larger than all-electron PySCF's, by up to 0.6 eV, and some metals' were off by as large a share or more. A small shift whose initial- and final-state parts nearly cancel can be off by a larger one. A member with unlike atoms of an element gives the sort that its note names. Unless the quantity names an element, that atom can be of another element from one member to the next, as the one that binds comes first. Outside metals each face has its own zero, its vacuum level, so a change of binding energy between faces includes that of their potentials, and spectra wouldn't show it as it stands. Members can differ in their site and coverage, and their own records have the known errors."], "members": [{"member": "hydroxylated monoclinic HfO₂(-111), with 2.3 terminal OH and 2.3 bridging OH per nm²", "note": "3d5/2 of I in HfI3, bonded to Hf, and to Hf of the surface; its sort is unchecked against measurements", "r²SCAN": 624.44, "HSE06": 624.49, "PBEsol": 624.49}, {"member": "amorphous SiO₂ with 4.1 Si–CH₃ per nm²", "note": "3d5/2 of I, bonded to Si of the surface; its sort is unchecked against measurements", "r²SCAN": 624.96, "HSE06": 624.98, "PBEsol": 624.95}], "agreement": {"margin": 0.1, "all methods": {"on_each_member's_sign": {"agree": 2, "disagree": 0}, "on_each_pair's_order": {"agree": 1, "disagree": 0}}, "HSE06 against r²SCAN": {"on_each_member's_sign": {"agree": 2, "disagree": 0}, "on_each_pair's_order": {"agree": 1, "disagree": 0}, "mean_difference": 0.035, "mean_absolute_difference_as_percent_of_the_mean_size": 0.0, "mean_absolute_difference_in_changes_between_members_as_percent_of_their_mean_size": 5.8}, "PBEsol against r²SCAN": {"on_each_member's_sign": {"agree": 2, "disagree": 0}, "on_each_pair's_order": {"agree": 1, "disagree": 0}, "mean_difference": 0.02, "mean_absolute_difference_as_percent_of_the_mean_size": 0.0, "mean_absolute_difference_in_changes_between_members_as_percent_of_their_mean_size": 11.5}}}, {"quantity": "shift from free HfI4's I bonded to Hf, in eV", "methods_and_checks": ["Plane-wave PAW DFT in VASP 6.6.1, as the difference of total energies with and without a core hole, corrected on a surface for the hole's periodic images. Each functional takes the same structure, which r²SCAN+rVV10 in our DFT code relaxed, mostly from a learned potential's proposal. Each element's binding energies are tied to one measured line, so the functionals' agreement on their size shows little, and it's their changes between members that test them. The runs have a frozen core, and on our test molecules r²SCAN's 2p shifts of Al, Si, P and S were on average 6 to 7% larger than all-electron PySCF's, by up to 0.6 eV, and some metals' were off by as large a share or more. A small shift whose initial- and final-state parts nearly cancel can be off by a larger one. A member with unlike atoms of an element gives the sort that its note names. Unless the quantity names an element, that atom can be of another element from one member to the next, as the one that binds comes first. Outside metals each face has its own zero, its vacuum level, so a change of binding energy between faces includes that of their potentials, and spectra wouldn't show it as it stands. Members can differ in their site and coverage, and their own records have the known errors."], "members": [{"member": "hydroxylated monoclinic HfO₂(-111), with 2.3 terminal OH and 2.3 bridging OH per nm²", "note": "3d5/2 of I in HfI3, bonded to Hf, and to Hf of the surface; counted from free HfI4's I bonded to Hf; its sort is unchecked against measurements", "r²SCAN": -1.86, "HSE06": -1.85, "PBEsol": -1.83}, {"member": "amorphous SiO₂ with 4.1 Si–CH₃ per nm²", "note": "3d5/2 of I, bonded to Si of the surface; counted from free HfI4's I bonded to Hf; its sort is unchecked against measurements", "r²SCAN": -1.34, "HSE06": -1.36, "PBEsol": -1.37}], "agreement": {"margin": 0.1, "all methods": {"on_each_member's_sign": {"agree": 2, "disagree": 0}, "on_each_pair's_order": {"agree": 1, "disagree": 0}}, "HSE06 against r²SCAN": {"on_each_member's_sign": {"agree": 2, "disagree": 0}, "on_each_pair's_order": {"agree": 1, "disagree": 0}, "mean_difference": -0.005, "mean_absolute_difference_as_percent_of_the_mean_size": 0.9, "mean_absolute_difference_in_changes_between_members_as_percent_of_their_mean_size": 5.8}, "PBEsol against r²SCAN": {"on_each_member's_sign": {"agree": 2, "disagree": 0}, "on_each_pair's_order": {"agree": 1, "disagree": 0}, "mean_difference": 0.0, "mean_absolute_difference_as_percent_of_the_mean_size": 1.9, "mean_absolute_difference_in_changes_between_members_as_percent_of_their_mean_size": 11.5}}}, {"quantity": "shift from the substrate's own line, of a surface atom that the species has changed, in eV", "methods_and_checks": ["Plane-wave PAW DFT in VASP 6.6.1, as the difference of total energies with and without a core hole, corrected on a surface for the hole's periodic images. Each functional takes the same structure, which r²SCAN+rVV10 in our DFT code relaxed, mostly from a learned potential's proposal. Each element's binding energies are tied to one measured line, so the functionals' agreement on their size shows little, and it's their changes between members that test them. The runs have a frozen core, and on our test molecules r²SCAN's 2p shifts of Al, Si, P and S were on average 6 to 7% larger than all-electron PySCF's, by up to 0.6 eV, and some metals' were off by as large a share or more. A small shift whose initial- and final-state parts nearly cancel can be off by a larger one. A member with unlike atoms of an element gives the sort that its note names. Unless the quantity names an element, that atom can be of another element from one member to the next, as the one that binds comes first. Outside metals each face has its own zero, its vacuum level, so a change of binding energy between faces includes that of their potentials, and spectra wouldn't show it as it stands. Members can differ in their site and coverage, and their own records have the known errors."], "members": [{"member": "hydroxylated monoclinic HfO₂(-111), with 2.3 terminal OH and 2.3 bridging OH per nm²", "note": "1s of surface O bonded to H and Hf, and to Hf of the species; its sort is unchecked against measurements", "r²SCAN": 1.31, "HSE06": 1.32, "PBEsol": 1.19}, {"member": "amorphous SiO₂ with 4.1 Si–CH₃ per nm²", "note": "2p3/2 of surface Si bonded to 2 O and C, and to I of the species; its sort is unchecked against measurements", "r²SCAN": -0.91, "HSE06": -0.88, "PBEsol": -0.83}], "agreement": {"margin": 0.1, "all methods": {"on_each_member's_sign": {"agree": 2, "disagree": 0}, "on_each_pair's_order": {"agree": 1, "disagree": 0}}, "HSE06 against r²SCAN": {"on_each_member's_sign": {"agree": 2, "disagree": 0}, "on_each_pair's_order": {"agree": 1, "disagree": 0}, "mean_difference": 0.02, "mean_absolute_difference_as_percent_of_the_mean_size": 1.8, "mean_absolute_difference_in_changes_between_members_as_percent_of_their_mean_size": 0.9}, "PBEsol against r²SCAN": {"on_each_member's_sign": {"agree": 2, "disagree": 0}, "on_each_pair's_order": {"agree": 1, "disagree": 0}, "mean_difference": -0.02, "mean_absolute_difference_as_percent_of_the_mean_size": 9.0, "mean_absolute_difference_in_changes_between_members_as_percent_of_their_mean_size": 9.0}}}]}